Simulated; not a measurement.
{"film": "amorphous Ga–Zn oxide (Ga:Zn = 1:1)", "defect": "two H in an oxygen vacancy", "method": "Plane-wave PAW DFT in VASP 6.6.1, with the potentials In_d, Ga_d_GW, Zn, O and H, at 450 eV, in a periodic amorphous cell of about 72 metal atoms, made self-consistent at the one k-point (¼, ¼, ¼). Each run begins with a rough one in PBEsol, which in a charged cell gives a BRMIX warning, as it starts from neutral atoms. Every run is a single point at a structure that r²SCAN relaxed in our DFT code, in a cell that a learned potential had quenched. A defect's structure is a minimum from a search about one site. It needn't be the lowest there, nor its charge the stable one. The cell has one defect for about 100 O, and a uniform background cancels any charge. Its O are matched to the perfect film's by the least movement, which also names any vacant site, and a distance from the defect is from the nearest of that site and its H. r²SCAN and LAK are meta-GGAs, and HSE06 is a screened hybrid. A quadrupole coupling, as NMR sees it, is C_Q = eQV_zz/h, where V_zz is the largest principal value in size of the electric field gradient at the nucleus, with the atoms at rest and no spin. η is that tensor's asymmetry, from 0 to 1, and near 1 the sign of C_Q means little. Q is 2.85783 for ²H, −25.58 for ¹⁷O, 772 for ¹¹⁵In, 107 for ⁷¹Ga and 122 for ⁶⁷Zn, in mb (Pyykkö, Mol. Phys. 116, 1328, 2018), the last good to 8%. The cores are frozen, so their polarisation is left out. The atoms described are any H, any hydroxyl's O, the nearest metal to any H on metal and, where electrons are trapped, the nearby metal or pair of metals whose spheres gain most s electrons in r²SCAN. Beside an H, those must also match the metals that hold the electrons in our DFT code. If that leaves no O or no metal, the most changed one is added, which is that within 4 Å whose 1s level the defect moves most, up or down. In, Ga and Zn count as bonded to O within 2.65, 2.35 and 2.5 Å, and to H within 2.45, 2.2 and 2.25, and H to O within 1.3.", "film's_making": "The film is modelled by 8 cubic, periodic and stoichiometric cells of 162 atoms, with no surface and no hydrogen of their own. A learned potential cooled each from a melt, at 10 K/ps from 1,900 to 700 K, at no pressure. r²SCAN relaxed the cells to zero pressure, though a cube keeps a shear stress of about 1 GPa, and aged them: it put a vacancy (neutral, and +2) or a proton at each O, or a hydride beside each metal atom, relaxed, undid that and relaxed again, and kept any form that was over 0.04 eV lower with no O–O or metal–metal bond. A wider search can still find lower ones. A sputtered or ALD film isn't made so, and its structure may differ.", "known_errors": "Against PySCF's r²SCAN with all electrons in 11 small molecules, the gradients at In, Ga and Zn were on average 10 to 12% too small with the usual potentials, and 2 to 4% with semicore ones, which free the next s and p shells. With either they were about 4% too small at O, and 3% too large at H. In four cells of amorphous InGaZnO₄, semicore potentials raised In's by 10%, Ga's by 9% and Zn's by 4%. No value here is corrected for that. In five defects' cells with the usual potentials, a cutoff of 600 eV or four k-points moved an element's in r²SCAN by under 1% on average. No larger cell was tried, and no second code has repeated a film.", "lab_check": "Against seven measured couplings of Zn, Ga and O in crystalline oxides and hydroxides, r²SCAN's median miss was 20%, which misses our bar of 15%, LAK's 20% and HSE06's 18%. r²SCAN's were 20 to 26% too small at three Ga, 43% at the one Zn, and up to 17% too large at three O. With semicore potentials, which we tried afterwards, its median miss was 18%. We found none at In or H, or in a film.", "series": "Quadrupole couplings: pairs of H in oxygen vacancies in amorphous Ga–Zn oxide (Ga:Zn = 1:1)", "cell": {"name": "cell 2, site 115", "atoms_with_no_defect": "Ga36 Zn36 O90", "side_Å": 12.53, "film's_density_g/cm³": 5.17}, "charge": "+2", "hydrogen_is": "one H on metal and a hydroxyl", "metals_about_the_vacant_site_in_the_perfect_film": "Ga2Zn", "atoms_within_4_Å_of_the_defect_or_described_below,_by_their_numbers_in_this_cell,_xyz_in_Å": "the vacant site: 0.09 0.30 -0.81; H 161: 0.00 0.00 0.00; H 162: 0.27 -2.94 -0.13; O 149: -0.54 -2.84 0.41; Zn 49: -1.24 -1.02 0.28; Ga 17: 1.48 0.68 0.18; O 145: 1.85 -2.65 -1.10; O 152: 1.75 1.01 -1.55; Ga 32: 0.51 0.56 -2.88; O 103: -1.23 0.10 -2.95; Ga 30: 2.69 -2.37 0.50; Zn 48: -2.11 -3.55 -1.04; O 119: -1.94 -0.04 1.83; Zn 44: -1.31 -4.14 1.69; O 90: 1.15 2.14 1.23; O 141: 2.14 -3.41 1.88; Zn 41: -0.56 1.77 2.11; O 121: 2.60 -0.55 1.00; O 86: -1.22 -3.38 -2.66; Zn 55: 2.23 -4.58 -1.78; O 156: -2.59 -1.57 -0.97; O 87: 1.32 -0.98 -3.46; O 75: -0.19 -5.59 2.07; O 97: 0.81 2.13 -3.72; Zn 43: -1.96 -1.65 -2.94; O 76: -2.96 -4.30 0.50; Zn 60: 0.97 -2.67 3.37; Ga 26: 2.67 -1.76 -2.53; Zn 52: 2.32 2.73 -2.37; O 146: 0.08 -1.04 3.54; Zn 40: -2.48 1.54 -3.17; Zn 47: 1.73 -5.76 1.87; O 123: -2.30 2.55 1.73; Ga 1: -3.38 1.12 1.49; O 114: 3.35 -5.28 -0.39; O 151: 1.08 -5.39 -3.09; Ga 5: -1.72 -1.10 3.41", "nuclei": [{"nucleus": "²H of atom 161", "is": "an H on metal", "neighbours_(and_how_many_O_each_metal_has)": "Zn at 1.63 Å (3 O), Ga at 1.64 Å (3 O); nearest O at 2.54 and 2.66 Å", "C_Q_MHz": {"r²SCAN": 0.111, "LAK": 0.114, "HSE06": 0.113}, "η": {"r²SCAN": 0.03, "LAK": 0.02, "HSE06": 0.03}}, {"nucleus": "²H of atom 162", "is": "a hydroxyl's H", "neighbours_(and_how_many_O_each_metal_has)": "nearest O at 0.975 and 1.88 Å; its O has Zn at 1.95 Å (3 O), Zn at 1.98 Å (4 O), Zn at 2.26 Å (5 O)", "C_Q_MHz": {"r²SCAN": 0.259, "LAK": 0.259, "HSE06": 0.26}, "η": {"r²SCAN": 0.03, "LAK": 0.03, "HSE06": 0.03}}, {"nucleus": "¹⁷O of atom 149", "is": "a hydroxyl's O", "neighbours_(and_how_many_O_each_metal_has)": "Zn at 1.95 Å (3 O), Zn at 1.98 Å (4 O), Zn at 2.26 Å (5 O); H at 0.975 Å", "from_the_defect_Å": 0.98, "in_the_perfect_film": "Ga at 1.87 Å (4 O), Zn at 1.97 Å (4 O), Zn at 1.98 Å (4 O), Zn at 2.33 Å (4 O)", "moved_from_there_Å": 0.41, "in_the_perfect_film_in_r²SCAN": {"C_Q_MHz": 3.63, "η": 0.91}, "C_Q_MHz": {"r²SCAN": -5.89, "LAK": -6.05, "HSE06": -5.98}, "η": {"r²SCAN": 0.72, "LAK": 0.66, "HSE06": 0.71}}, {"nucleus": "⁶⁷Zn of atom 49", "is": "the nearest metal to an H on metal", "neighbours": "O at 1.92, 1.95 and 1.96 Å; H at 1.63 Å; nearest metal Zn at 2.99 Å", "from_the_defect_Å": 1.63, "in_the_perfect_film": "O at 1.93, 1.94, 1.97 and 1.98 Å; nearest metal Zn at 2.92 Å", "moved_from_there_Å": 0.26, "in_the_perfect_film_in_r²SCAN": {"C_Q_MHz": -6.9, "η": 0.79}, "C_Q_MHz": {"r²SCAN": 19.5, "LAK": 19.7, "HSE06": 19.7}, "η": {"r²SCAN": 0.69, "LAK": 0.7, "HSE06": 0.72}}], "other_atoms_within_4_Å": {"columns": "the atom (and its neighbours), its distance from the defect in Å, C_Q in MHz in the perfect film in r²SCAN, the same here in r²SCAN, LAK and HSE06, and η here in r²SCAN", "rows": ["Ga 17 (3 O and 1 H, was 4 O) 1.64 -16.7 18.2 18.1 19.0 0.88", "O 145 (Ga2Zn) 1.88 6.07 3.91 3.71 3.99 0.39", "O 152 (Ga2Zn, was GaZn2) 1.95 -4.41 4.35 4.02 4.52 0.59", "Ga 32 (4 O) 2.12 -6.6 24.1 24.1 25.0 0.48", "O 103 (GaZn2) 2.52 3.67 4.62 4.27 4.78 0.68", "Ga 30 (4 O) 2.57 -16.3 -16.3 -16.3 -16.9 0.54", "Zn 48 (5 O, was 4 O) 2.62 -38.3 -38.2 -38.3 -40.4 0.34", "O 119 (Ga2Zn2) 2.66 2.39 2.22 2.05 2.34 0.80", "Zn 44 (4 O) 2.68 -24.9 -23.6 -23.8 -24.8 0.26", "O 90 (Ga2Zn) 2.72 4.65 4.90 4.57 5.12 0.54", "O 141 (GaZn3) 2.78 -1.40 -2.50 -2.33 -2.65 0.85", "Zn 41 (4 O) 2.81 29.7 31.0 31.5 31.5 0.48", "O 121 (Ga3) 2.84 6.07 5.82 5.43 6.05 0.16", "O 86 (Zn3) 2.97 4.97 4.80 4.52 4.96 0.25", "Zn 55 (4 O) 3.05 37.6 32.2 32.8 32.8 0.87", "O 156 (GaZn3) 3.18 3.08 3.26 3.10 3.38 0.63", "O 87 (Ga3) 3.19 6.10 5.34 4.92 5.58 0.50", "O 75 (GaZn2) 3.47 5.30 5.55 5.30 5.66 0.29", "O 97 (Ga2Zn) 3.51 6.10 5.12 4.75 5.30 0.64", "Zn 43 (4 O) 3.54 -23.9 -26.9 -27.0 -28.3 0.58", "O 76 (GaZn3) 3.55 3.87 3.18 2.93 3.34 0.90", "Zn 60 (4 O) 3.57 -22.9 -25.2 -25.5 -26.3 0.68", "Ga 26 (4 O) 3.60 14.1 12.5 12.6 13.1 0.69", "Zn 52 (4 O) 3.64 -13.8 22.4 22.9 23.0 0.67", "O 146 (GaZn2) 3.69 5.01 4.79 4.43 4.99 0.26", "Zn 40 (4 O) 3.70 -21.0 23.8 24.2 24.3 0.73", "Zn 47 (4 O) 3.75 23.6 30.0 30.7 30.5 0.12", "O 123 (Ga2Zn) 3.85 5.06 5.01 4.64 5.20 0.35", "Ga 1 (4 O) 3.86 16.4 -14.1 -14.0 -14.6 0.99", "O 114 (GaZn2) 3.88 4.24 4.00 -3.87 4.11 0.99", "O 151 (Zn4) 3.93 1.71 1.79 1.63 1.86 0.84", "Ga 5 (4 O) 3.97 -12.5 14.3 14.5 15.2 0.75"]}, "run_times": ["r²SCAN ground state, with core levels and field gradients, in VASP, 2 runs (162 to 163 atoms): 400 to 436 s each on 16 vCPUs (AMD EPYC, Intel Xeon).", "LAK ground state, with core levels and field gradients, in VASP (163 atoms): 538 s on 16 vCPUs (Intel Xeon).", "HSE06 ground state, with core levels and field gradients, in VASP (163 atoms): 2,936 s on 16 vCPUs (AMD EPYC)."]}